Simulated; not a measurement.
{"formula": "FePt4", "space_group": "I4/m", "property": "Bader charges", "method": {"name": "r²SCAN, with Bader's analysis of the density", "program": "our DFT code", "known_error": "In our tests on over 100 crystals, our DFT code's and VASP's mean charges of an element differed by 0.01 e in the median, and by about 0.3 e at most, in perchlorates, where our DFT code's match a calculation with all the electrons."}, "notes": ["A Bader charge is not an oxidation state: in a salt it's usually smaller, and in an alloy it also counts how the atoms share the space.", "Our own script averages the atoms' charges, and gives any maximum of the density on a bond between two like atoms of a non-metal or metalloid to those atoms.", "Electrons between the atoms, as in an electride, count as an atom's unless the density has a maximum there.", "The values leave out spin–orbit coupling.", "The remaining notes are on the crystal's structure and ground state.", "r²SCAN puts the magnetic metals Cr, Fe and Co too low in energy beside many of their compounds, so one that has been made can seem unstable, most of all where that element is among its competing phases.", "r²SCAN can give a metal moments that are too large, or that the real one lacks, and can choose the wrong order."], "structure": {"cell": {"a": 6.153, "c": 3.921}, "sites": [["Fe", "2a", 0, 0, 0], ["Pt", "8h", 0.2019, 0.3957, 0]], "relaxed_in": "r²SCAN", "starting_structure": "a calculated one from the Alexandria database"}, "values": {"mean_charges_e": {"Fe": 0.99, "Pt": -0.25}, "mean_basin_volumes_Å3": {"Fe": 9.7, "Pt": 16.1}}, "ground_state": {"method": "r²SCAN", "program": "our DFT code", "energy_above_hull_meV_per_atom": 65, "magnetic_order": "ferromagnetic"}, "run_times": {"this_property": ["Our DFT code, r²SCAN single point with Bader charges (5 atoms, 1,215 k-points, spin-polarised): 65 s on 4 vCPUs (AMD EPYC)."]}}